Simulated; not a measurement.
{"material": "amorphous Mo₆₃Si₃₇", "nominal_atomic_percent": {"Mo": 63.0, "Si": 37.0}, "how_its_cells_were_made": "The learned potential PET-MAD-S 1.6 cooled 6 melts of about 100 atoms (starting temperature 2300 to 2600 K) at 26 to 29 K/ps, with its pressure corrected to DFT's, to 45% of their starting temperature, and then to 300 K in a few ps. VASP, in r²SCAN at one k-point, without spin, then relaxed each glass's atoms and volume at 0 K. So fast a quench leaves more disorder than a real glass has, and the composition may really crystallise or unmix.", "cell": "Number 4 of 6. One cell's values scatter about the glass's.", "atoms_in_the_cell": {"Mo": 63, "Si": 37}, "structure": {"method": "A learned potential's quench, relaxed in r²SCAN by VASP.", "cubic_cell_side_angstrom": 11.381, "positions_angstrom": {"Mo": [[7.88, 5.48, 3.39], [0.63, 4.14, 8.95], [5.39, 4.32, 4.21], [6.12, 9.43, 8.89], [3.5, 9.79, 10.16], [5.04, 10.86, 2.6], [8.35, 4.24, 0.49], [10.63, 4.13, 2.48], [9.89, 10.81, 6.07], [1.5, 7.65, 5.87], [3.84, 6.87, 4.97], [6.61, 8.28, 3.29], [6.37, 11.26, 10.97], [2.79, 2.64, 10.39], [1.04, 10.01, 6.7], [3.16, 3.43, 4.98], [6.67, 6.44, 8.3], [4.03, 0.5, 0.46], [9.2, 11.25, 3.41], [9.27, 1.15, 8.76], [9.39, 11.26, 0.43], [4.78, 4.75, 6.9], [0.17, 0.79, 2.4], [8.02, 2.81, 4.17], [0.49, 7.03, 1.41], [8.65, 6.53, 6.08], [2.45, 9.72, 1.57], [3.73, 9.5, 6.99], [3.26, 5.37, 9.17], [9.37, 5.99, 9.19], [7.26, 3.77, 8.84], [3.05, 7.1, 0.24], [9.3, 8.62, 2.22], [1.62, 4.42, 0.56], [6.5, 8.59, 6.3], [11.14, 6.05, 7.11], [2.66, 9.82, 4.34], [3.16, 5.42, 2.61], [5.39, 8.95, 0.45], [4.08, 3.0, 1.97], [1.15, 5.21, 4.38], [11.0, 10.55, 9.16], [1.15, 11.37, 11.05], [4.46, 0.64, 8.96], [8.85, 8.43, 7.97], [9.95, 8.28, 10.83], [5.72, 2.7, 11.1], [2.66, 2.62, 7.62], [5.62, 2.2, 6.51], [0.06, 9.37, 3.84], [2.38, 7.94, 8.67], [10.92, 2.43, 11.36], [7.0, 1.25, 1.98], [5.64, 5.89, 1.53], [2.86, 0.9, 3.34], [10.52, 6.91, 4.07], [9.55, 3.7, 7.1], [3.1, 0.67, 6.06], [0.75, 6.44, 10.02], [0.17, 1.38, 6.97], [4.21, 8.03, 2.59], [10.58, 2.27, 4.56], [7.09, 11.32, 4.82]], "Si": [[1.96, 1.81, 1.12], [0.62, 1.67, 9.33], [0.64, 3.69, 6.3], [9.88, 4.67, 4.87], [1.18, 8.77, 10.86], [4.51, 7.18, 7.4], [7.4, 10.16, 1.68], [7.25, 4.37, 6.27], [8.6, 1.54, 6.27], [5.01, 9.61, 4.72], [9.56, 6.24, 1.69], [1.84, 7.56, 3.39], [6.31, 6.39, 5.24], [10.52, 8.38, 6.1], [8.66, 8.98, 4.68], [4.82, 7.43, 9.87], [2.36, 5.39, 6.79], [5.24, 1.7, 4.05], [11.25, 9.83, 1.34], [4.05, 4.73, 0.05], [8.17, 1.93, 10.95], [9.6, 3.51, 9.59], [1.57, 3.18, 2.99], [10.65, 5.03, 11.31], [5.56, 11.1, 6.86], [8.45, 10.17, 9.81], [4.8, 3.19, 8.85], [2.13, 11.31, 8.47], [7.57, 7.84, 10.12], [7.87, 10.68, 7.42], [7.52, 7.4, 1.07], [11.27, 8.19, 8.49], [6.55, 5.42, 10.59], [0.82, 0.3, 4.79], [6.77, 1.34, 8.74], [6.57, 3.64, 2.13], [9.37, 2.06, 2.0]]}}, "density": {"method": "The volume that VASP's r²SCAN gave after the learned potential's quench.", "known_error": "Against 31 measured amorphous metals it was 3% high on average, and its root-mean-square error in a change was 9%.", "g_per_cm3": 7.98}, "resistivity": {"method": "Calculated by the Kubo–Greenwood formula, in r²SCAN without spin, by our plane-wave PAW DFT code, at 500 eV on a shifted 3×3×3 mesh. The formula's delta function is broadened to a half-width of 0.1 eV at 1/e of its height. The conductivity is averaged over the axes. The structure is VASP's relaxed one, with no thermal motion, so the temperature enters only by the Fermi function. Spin–orbit coupling, localisation beyond the cell, and a real sample's impurities, voids and surfaces are left out.", "known_error": "It narrowly missed our bar on 93 measured amorphous metals with under 40% of Mn, Fe and Co. It was about 10% low on average, and the root-mean-square error of the logarithm was 26% (32% among films), against 53% for one constant. By a split made afterwards, the 71 that are based on transition metals give 21% against 28%, with 83% of clearly different pairs in the right order, where our bar is 85%. All ten that measure over 300 µΩ cm came out at 0.4 to 0.7 of that. Only one of the 93 held nitrogen, and none was a boride or phosphide of an early transition metal.", "at_300_k_microohm_cm": 167.0, "at_other_broadenings_microohm_cm": {"0.05 eV": 169.0, "0.2 eV": 169.0, "0.4 eV": 161.0}, "notes_on_the_results": {"cautions": ["Among the checked alloys that were calculated at 100 to 200 µΩ cm, one constant did as well as this method (22%), so a small difference from another such alloy may not be real."]}}, "density_of_states": {"method": "Our sums over the same levels, in r²SCAN without spin, by our plane-wave PAW DFT code, each broadened by exp(−x²/s²) with s = 0.15 eV, and counting both spins.", "known_error": "It wasn't checked against measurements. A measured Sommerfeld coefficient is larger than the bare one, by the electrons' coupling to vibrations and spins.", "at_the_fermi_level_per_ev_and_atom": 0.61}, "run_times": ["r²SCAN ground state and Kubo–Greenwood sums in our DFT code (100 atoms): 160 s on 16 vCPUs (AMD EPYC)."]}